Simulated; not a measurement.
{"property": "core-level binding energies and their shifts (XPS)", "surface": "amorphous HfO₂ with 6.7 OH per nm²", "species": "AlMeCl2 (dichloro(methyl)aluminium), adsorbed whole. 1 of its Cl is bonded to 1 Hf of the surface; its Al is bonded to 2 O of the surface. It accepts 1 hydrogen bond.", "structure_from": "r²SCAN+rVV10 in our DFT code relaxed it, after a search with a learned potential. It's the lowest structure found in which the adsorbate stays whole, and its reactions, which may lead lower, weren't searched for. In that functional it lies at -2.74 eV from the clean slab and the free adsorbate.", "series": ["Core levels after adsorption of the methylaluminium chlorides on amorphous HfO₂ with 6.7 OH per nm², changing the number of Cl", "Core levels after adsorption of compounds of Al on amorphous HfO₂ with 6.7 OH per nm², changing the ligands", "Core levels after adsorption of AlMeCl2 on hydroxylated amorphous oxides, changing the oxide"], "slab": "The slab was cut from a glass that the learned potential PET-MAD-S 1.6 quenched from the melt, and that r²SCAN+rVV10 relaxed to zero stress. Its lower part is held, and carries three split water molecules. That potential placed the water, and annealed the slab, and r²SCAN+rVV10 then chose among several forms. Here its cell has 63 O, 28 Hf, 17 H, Al, C and 2 Cl in all, on 1.19 nm², which makes 0.84 of the added species per nm². This is one patch of 1.2 nm² of one glass, whose sites differ from each other and from other patches'.", "definition": "A binding energy is the energy that takes one electron out of that atom's core shell, with the other electrons relaxed and the nuclei held, as in the main line of an X-ray photoelectron spectrum (XPS). It counts from the clean face's vacuum level, with the substrate's own lines held where they are on the clean face, as spectra are aligned in practice. A measured spectrum counts from the sample's Fermi level, and so lies several eV lower, so it's the distances between the lines here, the substrate's included, that compare with one. A shift is this line less the other, so that a positive one is a higher binding energy. Its initial-state part is the change in the depth of the shell's Kohn–Sham level without a hole, and its final-state part is the rest, which is negative where the hole is better screened. Satellites, multiplets and vibrations are left out.", "method": "Plane-wave PAW DFT in VASP 6.6.1, in r²SCAN, HSE06 and PBEsol, all on that one structure, with a cutoff of 450 eV, real-space projectors, Gaussian smearing of 0.05 eV, the Γ point, and the Coulomb kernel cut off across the vacuum. The PAW files are O, Hf_sv_GW, H, Al_GW, C and Cl_GW. Each energy is the difference of two self-consistent total energies, with and without the hole (ΔSCF). The hole is spherical and has no spin, and the rest of the core is frozen. The runs have no spin. The electron leaves the slab. Our own classical correction turns the thin slab, with a hole in every cell, into a thick solid with one hole. It treats the hole as a charge in a layered dielectric (after Komsa and Pasquarello, Phys. Rev. Lett. 110, 095505, 2013), whose permittivity is the slab's own answer to a field in r²SCAN. With a hole the bands' fillings are held, with few or no empty bands, so VASP's warnings of too few bands and of their order are expected. The energy is minimised until a step gains under 3 meV, or for at most 16 steps (twice, if those still gain over 30), in PBEsol from the ground state's orbitals, and then in each other functional from the last one's. That aims at the state which grows out of the ground state, though where the hole pulls an empty level down, electrons can drift into it. Charges are Bader's, from critic2, and count the hole's own. They're only a rough guide to a shift, since a hole makes its atom's basin swell, and the border between two atoms of one element moves easily. So a species' gain of Bader electrons overstates what the hole draws from the slab, most of all where its atom is bonded to the surface. A bond here is a distance within about 0.4 Å of the sum of two covalent radii.", "scale": "The calculation gives only differences, so each functional is made to match one measured line of each element, which no shift depends on: Al 2p3/2 at 72.7 eV from the Fermi level in aluminium (as given by Preobrajenski et al., 2021), with HSE06 made to match r²SCAN on AlCl3 gas instead; Cl 2p3/2 at 207.39 eV in HCl gas (as given by Beach, 1985); C 1s at 290.84 eV in CH4 gas (as given by Wang and Chong, 2025); Hf 4f7/2 at 14.2 eV from the Fermi level in hafnium (as given by the X-Ray Data Booklet), with HSE06 made to match r²SCAN on HfCl4 gas instead; O 1s at 539.9 eV in H2O gas (as given by Ozaki et al., 2016). ", "known_errors": "Our lab check was on OH, water and small molecules on oxides, half of them on TiO₂. r²SCAN missed 14 measured shifts between two lines of one element in one sample by 0.30 eV on average, or 11% of their mean size (HSE06 by 0.31 eV and PBEsol by 0.29 eV), and by 1.1 at most, and had the right sign in 14 of the 14 of 0.2 eV or more. It missed 4 distances between lines of unlike elements by 0.34 eV on average, or 0.16% (HSE06 by 0.26 eV and PBEsol by 0.53 eV), and by 0.5 at most. That met our own marks. It had no case like this one, with such a species on this sort of substrate, so these values' errors may be larger. A transition metal's own line in a compound is less sure: r²SCAN missed 6 measured shifts of Ti, Cr, Fe and Co between gases by 0.45 eV on average, or 18% (HSE06 by 0.30 eV). The scale of Al and Hf is set in a metallic crystal, and carries over to other materials less well. On such scales r²SCAN's binding energies of gases were off from measurements by -0.1 to +0.1 eV for Sn, -1.2 to -0.3 eV for Ti, -1.1 to -0.3 eV for Cr, +0.3 to +0.4 eV for Fe and +0.2 to +0.9 eV for Co (at most 0.3%), and no other element was tested. A distance between such a line and another element's has that error too, and shifts between like compounds should be surer. On the molecules by which we chose the PAW files, r²SCAN's shifts differed on average from those of all-electron PySCF, whose whole core relaxes, by 0.15 eV for Al (6%; 6 molecules; 0.09 eV in the final-state part alone), 0.09 eV for Cl (3%; 7 molecules; 0.03 eV in the final-state part alone), 0.05 eV for C (1%; 10 molecules; 0.03 eV in the final-state part alone), 0.04 eV for Hf (2%; 3 molecules; 0.25 eV in the final-state part alone) and 0.03 eV for O (2%; 8 molecules; 0.05 eV in the final-state part alone). In tests on a few insulators and semiconductors, a line moved by 0.03 eV on average and 0.16 at most with the holes twice as far apart, at the same coverage (21 holes, in PBEsol); by 0.03 eV on average and 0.10 at most with a thicker slab (9 holes, in PBEsol); by 0.01 eV on average and 0.08 at most with a finer k-mesh (15 holes, in PBEsol); by 0.03 eV on average and 0.13 at most with a cutoff of 600 eV and exact projectors (9 holes, in r²SCAN). Between our thin slabs of one compound, the distance of the substrate's own lines from each other varies by up to about 0.4 eV (0.7 in SrTiO₃). No shift of a surface species from a free molecule was checked against measurements, and such a one also has the error of the face's vacuum level. The lines are for this coverage, and include the field of the species in the other cells. In three PBEsol tests outside metals, a quarter of the coverage moved a line by 0.14 to 0.37 eV, or 14 to 27% of the species' change to the vacuum level. A line also depends on its structure: bonds 0.02 Å shorter moved one molecule's Hf 4f by 0.22 eV.", "doubts_on_the_structure": ["It counts as whole, but has 1 Al–Cl bond stretched by over 18%, and so has gone part of the way to a reaction."], "substrate": {"about": "Its own lines are of a hole on one atom near the clean slab's middle, which is only 6 Å under its outermost atoms, moved by their initial-state shifts to the mean of that element's atoms there.", "binding_energy_eV": {"Hf 4f7/2": {"r²SCAN": 20.53, "HSE06": 20.5, "PBEsol": 20.19}, "O 1s": {"r²SCAN": 534.35, "HSE06": 534.35, "PBEsol": 534.51}}, "standard_deviation_of_those_atoms'_levels_in_r²SCAN_eV": {"Hf": 0.2, "O": 0.3}, "electronic_permittivity_in_the_slab's_middle_in_r²SCAN": 4.4, "change_of_the_vacuum_level_from_the_clean_face's_in_r²SCAN_eV": 0.91}, "lines": [{"line": "Al 2p3/2", "atom": "Al1", "which_is": "Al in AlMeCl2, bonded to C and 2 Cl, and to 2 O of the surface", "atoms_like_it_with_itself": 1, "bond_lengths_ang": {"C": [1.94], "Cl": [2.32, 2.59], "surface O": [1.83, 1.84]}, "height_over_the_clean_face's_outermost_heavy_atom_ang": 0.2, "binding_energy_eV": {"r²SCAN": 78.55, "HSE06": 78.55, "PBEsol": 78.35}, "shifts": [{"from": "free AlMeCl2's Al bonded to C and 2 Cl", "eV": {"r²SCAN": -2.99, "HSE06": -2.99, "PBEsol": -3.04}, "initial-state_part_in_r²SCAN_eV": -1.86, "final-state_part_in_r²SCAN_eV": -1.13}], "in_r²SCAN": {"bader_charge_without_and_with_the_hole_e": [2.4, 2.59], "species'_gain_of_bader_electrons_with_the_hole": 0.26, "correction_for_the_hole's_images_already_included_eV": 2.93}}, {"line": "Cl 2p3/2", "atom": "Cl2", "which_is": "Cl in AlMeCl2, bonded to Al, and to Hf of the surface", "atoms_like_it_with_itself": 1, "bond_lengths_ang": {"Al": [2.59], "surface Hf": [2.68]}, "height_over_the_clean_face's_outermost_heavy_atom_ang": -0.7, "binding_energy_eV": {"r²SCAN": 202.5, "HSE06": 202.51, "PBEsol": 202.54}, "shifts": [{"from": "free AlMeCl2's Cl bonded to Al", "eV": {"r²SCAN": -3.39, "HSE06": -3.37, "PBEsol": -3.36}, "initial-state_part_in_r²SCAN_eV": -1.84, "final-state_part_in_r²SCAN_eV": -1.55}], "in_r²SCAN": {"bader_charge_without_and_with_the_hole_e": [-0.77, 0.0], "species'_gain_of_bader_electrons_with_the_hole": 0.17, "correction_for_the_hole's_images_already_included_eV": 2.79}}, {"line": "C 1s", "atom": "C3", "which_is": "C in AlMeCl2, bonded to 3 H and Al", "atoms_like_it_with_itself": 1, "bond_lengths_ang": {"H": [1.09, 1.09, 1.09], "Al": [1.94]}, "height_over_the_clean_face's_outermost_heavy_atom_ang": 1.8, "binding_energy_eV": {"r²SCAN": 287.51, "HSE06": 287.59, "PBEsol": 287.62}, "shifts": [{"from": "free AlMeCl2's C bonded to 3 H and Al", "eV": {"r²SCAN": -2.86, "HSE06": -2.83, "PBEsol": -2.85}, "initial-state_part_in_r²SCAN_eV": -1.94, "final-state_part_in_r²SCAN_eV": -0.92}], "in_r²SCAN": {"bader_charge_without_and_with_the_hole_e": [-0.69, -1.36], "species'_gain_of_bader_electrons_with_the_hole": 0.12, "correction_for_the_hole's_images_already_included_eV": 3.18}}, {"line": "Cl 2p3/2", "atom": "Cl4", "which_is": "Cl in AlMeCl2, bonded to Al", "atoms_like_it_with_itself": 1, "bond_lengths_ang": {"Al": [2.32]}, "hydrogen_bonds": ["accepted from O, 2.20 Å from the H"], "height_over_the_clean_face's_outermost_heavy_atom_ang": 0.4, "binding_energy_eV": {"r²SCAN": 203.0, "HSE06": 203.0, "PBEsol": 203.06}, "shifts": [{"from": "free AlMeCl2's Cl bonded to Al", "eV": {"r²SCAN": -2.9, "HSE06": -2.89, "PBEsol": -2.85}, "initial-state_part_in_r²SCAN_eV": -1.6, "final-state_part_in_r²SCAN_eV": -1.3}], "in_r²SCAN": {"bader_charge_without_and_with_the_hole_e": [-0.82, -0.01], "species'_gain_of_bader_electrons_with_the_hole": 0.14, "correction_for_the_hole's_images_already_included_eV": 2.93}}, {"line": "Hf 4f7/2", "atom": "Hf5", "which_is": "surface Hf bonded to 6 O, and to Cl of the species", "atoms_like_it_with_itself": 1, "bond_lengths_ang": {"O": [2.04, 2.08, 2.1, 2.15, 2.19, 2.22], "species Cl": [2.68]}, "height_over_the_clean_face's_outermost_heavy_atom_ang": -3.0, "binding_energy_eV": {"r²SCAN": 21.02, "HSE06": 21.02, "PBEsol": 20.63}, "shifts": [{"from": "the substrate's own line", "eV": {"r²SCAN": 0.5, "HSE06": 0.53, "PBEsol": 0.44}, "initial-state_part_in_r²SCAN_eV": 0.44, "final-state_part_in_r²SCAN_eV": 0.06}], "in_r²SCAN": {"bader_charge_without_and_with_the_hole_e": [2.65, 2.78], "correction_for_the_hole's_images_already_included_eV": 2.51}}, {"line": "O 1s", "atom": "O6", "which_is": "surface O bonded to H and Hf, and to Al of the species", "atoms_like_it_with_itself": 2, "bond_lengths_ang": {"H": [0.96], "Hf": [2.18], "species Al": [1.84]}, "height_over_the_clean_face's_outermost_heavy_atom_ang": 0.0, "binding_energy_eV": {"r²SCAN": 537.03, "HSE06": 537.03, "PBEsol": 536.97}, "shifts": [{"from": "the substrate's own line", "eV": {"r²SCAN": 2.68, "HSE06": 2.68, "PBEsol": 2.46}, "initial-state_part_in_r²SCAN_eV": 1.21, "final-state_part_in_r²SCAN_eV": 1.47}], "in_r²SCAN": {"bader_charge_without_and_with_the_hole_e": [-1.4, -0.86], "correction_for_the_hole's_images_already_included_eV": 2.85}}], "agreement_of_the_functionals": {"shifts_whose_sign_they_agree_on": 6, "shifts_whose_sign_they_disagree_on": 0, "their_mean_span": "0.08 eV, or 3% of the shifts' mean size"}, "clean_face's_top_atoms'_binding_energies_in_r²SCAN_eV": ["O bonded to H and 2 Hf, 2.6 Å deep: 535.39", "O bonded to H and 2 Hf, 1.3 Å deep: 536.52", "Hf bonded to 6 O, 3.3 Å deep: 20.79", "O bonded to H and Hf, 1.5 Å deep: 535.20", "Hf bonded to 7 O, 3.3 Å deep: 20.74", "O bonded to 3 Hf, 3.4 Å deep: 534.43", "O bonded to 4 Hf, 3.5 Å deep: 533.94", "O bonded to 4 Hf, 3.2 Å deep: 534.44"], "structure": {"about": "In Å, with z along the outward normal. The atoms with lines are numbered, and the rest of the species and the slab's nearest atoms follow.", "cell_ang": [[11.045, 0.0, 0.0], [-0.301, 10.819, 0.0], [0.0, 0.0, 26.0]], "atoms": ["Al1 0.00 0.00 0.00", "Cl2 1.86 -1.59 -0.86", "C3 1.00 0.30 1.64", "Cl4 -1.69 1.58 0.21", "Hf5 1.37 -0.42 -3.22", "O6 -1.09 -1.47 -0.15", "H 1.38 -0.64 2.06", "H 0.41 0.81 2.40", "H 1.88 0.91 1.43", "H -0.70 -2.19 0.35", "O 0.33 0.67 -1.67", "O 3.40 -0.20 -3.10", "O 0.68 -0.20 -5.17", "O -0.34 -1.61 -2.95", "Hf -1.96 -2.30 -1.97", "O 2.16 -2.34 -3.91", "H -2.91 0.06 -0.80", "O 1.80 1.69 -3.77", "H -0.34 1.30 -1.95", "H -0.40 -2.06 -3.88", "O -3.12 -0.55 -1.53", "H -3.26 3.36 -1.12", "H 0.02 3.20 -1.15", "H 0.06 -3.83 -0.99", "O -0.87 -4.04 -1.17", "Hf 4.12 -1.90 -4.09", "O -2.96 3.68 -1.98", "Hf 1.26 1.62 -5.89", "Hf 4.04 1.57 -3.92", "O -0.35 -2.79 -5.08", "O -3.69 -3.48 -1.44", "O 0.14 3.85 -1.85", "O 3.29 1.07 -5.87"]}, "run_times": ["the ground state of a slab in VASP, in PBEsol and then r²SCAN and then HSE06, with its answer to a field (112 atoms): 1,946 s on 16 vCPUs (Intel Xeon).", "a core hole of a slab in VASP, in PBEsol and then r²SCAN and then HSE06, 6 runs (112 atoms): 1,217 to 1,749 s each on 16 vCPUs (AMD EPYC, Intel Xeon)."]}